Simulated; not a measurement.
{"material": "amorphous SiO₂/largely crystalline HfO₂ with an oxide layer of 50% Ga and 50% Zr", "family": "dipole layers between amorphous silica and largely crystalline hafnia", "design": {"dopant": "Zr", "codopant": "Ga", "share": 50}, "added_cations_1e14_per_cm2": {"Ga": 3.63, "Zr": 3.63}, "method": "Learned potentials made this structure. NEP89 quenched the two films, and PET-MAD relaxed them, and then, with every mass set to 25 u, melted the middle of the stack at 5000 K, held it at 3200 K for 4.5 ps, cooled it to 1400 K in 9 ps and then to 100 K, and relaxed it. r²SCAN at 500 eV (PAW, Γ point, dipole correction) then relaxed it for up to 12 steps, towards 0.12 eV/Å. Atoms tagged 0 stayed where the potentials put them, and those tagged 2 moved as one body. The undoped stacks' and crystalline oxides' values were calculated beforehand in the DFT code, with the same PAW files. A threshold shift is the vacuum step of a blank, which is the same stack with a layer of HfO₂, less this stack's.", "check_against_measurements": "This method missed its check: for six elements, differences between mean shifts were 0.32 V off, where 0.25 was allowed and predicting no change gives 0.44. That supports a large change's direction, and not its size. The other quantities are unchecked. No measured shift was compared for Ga. No measured shift was compared for Zr.", "limits": "There is no silicon channel, gate metal or fixed charge, and the layer was put at the interface by hand. The potentials have no explicit long-range electrostatics. PET-MAD's energies favour large dipoles more than r²SCAN's do, so it probably exaggerates differences between layers. The slab's free faces can set its gap. The melt's height is fixed by an assumed volume for each oxide, which the added thickness mostly repeats.", "note": "This is one small glass. Its step scatters from glass to glass by 0.6 to 1.2 V, depending on the layer, so only the mean of many is a prediction. A state's shares are as the DFT code divides it among the atoms, and another division would give other shares.", "zero_of_the_shifts": "The blank only adds HfO₂ to HfO₂, which should shift nothing, yet its vacuum step lies 0.26 ± 0.05 V from that of the stack with no layer, for an unknown cause. So the zero of these shifts is unsure by about that much, and those from the blank were mostly more negative than the measured ones.", "threshold_shift_of_all_cells_V": {"mean": 0.006, "standard_error": 0.062, "cells": 125, "mean_from_the_stack_with_no_layer": 0.278}, "r2SCAN": {"vacuum_step_hafnia_less_silica_eV": -1.899, "slab_gap_eV": 4.26, "highest_filled_state_shares": {"O": 0.96, "Si": 0.02, "Hf": 0.0, "Zr": 0.0, "Ga": 0.01}, "lowest_empty_state_shares": {"O": 0.43, "Si": 0.0, "Hf": 0.48, "Zr": 0.05, "Ga": 0.03}, "threshold_shift_V": 0.845, "largest_force_left_eV_per_angstrom": 0.069, "dopants": {"Ga": {"effective_coordination_number": 4.01, "oxygen_bond_angstrom": 1.869, "share_of_its_oxygens_on_Si": 0.31, "share_of_its_oxygens_on_Hf": 0.81}, "Zr": {"effective_coordination_number": 5.16, "oxygen_bond_angstrom": 2.079, "share_of_its_oxygens_on_Si": 0.16, "share_of_its_oxygens_on_Hf": 0.74}}, "Si_O_Si_bridges": 44, "oxygens_on_one_Si": 8, "O_O_bonds": 0}, "structure_from_the_learned_potentials": {"cell_angstrom": [10.5, 10.5, 29.0], "elements": "O Si O O O Si Si Si Si O O Si O O Si O O Si O O O Si O O O O O Si Si Si O O O O O Si O Si O Si O O O Si Si O O O Si Si O O Si O Si O O O O O O Si O O Si O O O O O O Si Hf O O Hf O Hf O Hf O O Hf O Hf O O O O O Hf Hf Hf O O Hf O O O Hf O Hf O Hf O O O O Hf Hf Hf Hf O Hf O O O Hf O O O O O Hf O Hf O O O O Hf O O O O Hf O O O O O Hf O O O O O Zr O Ga O O O O O Ga Zr O Zr O Ga Zr O O O Ga", "tags": "0001011010000111101011011110001101000101110000011001111010000110010101112222112111222211111122212211222211112211122221122121221111122111212222111111111111111111111111", "positions_angstrom": [[9.705, 2.914, 5.334], [5.353, 4.503, 6.745], [2.316, 9.972, 5.859], [5.62, 2.043, 12.263], [0.91, 6.389, 7.675], [8.411, 5.431, 12.277], [3.583, 10.012, 11.233], [0.956, 6.766, 6.076], [2.266, 7.435, 11.6], [6.154, 0.969, 7.941], [7.594, 1.298, 5.772], [10.492, 2.656, 8.485], [0.578, 3.699, 7.389], [7.975, 8.671, 10.032], [4.937, 2.791, 10.979], [1.632, 7.31, 10.091], [2.292, 10.258, 10.261], [9.18, 1.547, 6.111], [4.938, 10.114, 10.264], [6.654, 5.392, 6.366], [0.99, 4.052, 11.79], [10.064, 1.142, 13.744], [1.204, 1.643, 8.863], [0.365, 10.236, 13.815], [9.584, 5.92, 13.248], [6.004, 10.45, 13.851], [8.768, 3.853, 12.02], [7.882, 5.614, 7.371], [3.874, 9.891, 6.396], [2.011, 6.292, 8.861], [10.209, 10.211, 10.192], [6.243, 6.423, 9.828], [5.508, 2.968, 6.228], [2.787, 5.936, 11.97], [10.183, 0.298, 5.761], [0.75, 9.684, 6.324], [4.953, 0.424, 5.693], [7.72, 7.133, 9.704], [9.308, 1.839, 7.709], [2.39, 4.561, 11.192], [10.353, 1.817, 12.3], [3.565, 3.502, 11.449], [0.666, 5.363, 5.252], [6.073, 1.426, 6.375], [3.725, 6.947, 6.558], [9.153, 5.271, 6.527], [5.13, 4.514, 8.366], [2.216, 4.854, 9.586], [10.14, 3.207, 11.491], [10.303, 4.247, 6.068], [4.221, 5.457, 6.101], [9.945, 3.177, 9.888], [1.028, 0.065, 9.315], [6.949, 5.476, 12.974], [6.289, 4.845, 9.422], [3.804, 10.355, 7.96], [8.435, 0.951, 13.894], [2.442, 7.147, 5.622], [4.506, 8.368, 6.321], [0.769, 9.697, 7.958], [0.193, 8.203, 5.859], [8.868, 9.696, 10.917], [6.468, 4.729, 16.037], [7.91, 7.113, 8.022], [4.909, 0.551, 8.91], [6.184, 1.955, 15.225], [7.689, 4.542, 8.592], [4.547, 1.97, 9.645], [3.37, 6.848, 8.154], [3.539, 0.486, 12.529], [8.544, 6.251, 10.833], [10.457, 8.718, 13.386], [0.941, 6.598, 23.309], [0.933, 2.596, 21.741], [0.941, 5.121, 21.925], [4.439, 1.344, 23.321], [1.053, 9.107, 17.988], [8.678, 7.951, 16.369], [2.691, 5.447, 23.741], [0.756, 2.657, 19.503], [4.057, 1.02, 18.535], [7.638, 6.794, 17.778], [6.188, 4.007, 22.215], [6.191, 0.196, 23.748], [0.937, 1.341, 23.321], [7.937, 10.374, 21.927], [10.133, 7.886, 14.773], [2.64, 3.332, 19.958], [2.68, 8.984, 20.178], [0.494, 3.801, 17.806], [6.22, 5.346, 18.231], [2.764, 10.4, 17.318], [7.939, 6.597, 23.312], [4.436, 7.845, 21.734], [0.939, 10.376, 21.92], [1.359, 2.918, 16.084], [2.688, 2.638, 23.695], [7.934, 2.597, 21.735], [2.91, 1.531, 15.823], [9.893, 10.277, 18.255], [6.192, 7.887, 23.689], [7.938, 1.346, 23.319], [4.44, 10.372, 21.932], [2.689, 4.005, 22.219], [9.675, 3.788, 20.108], [9.19, 10.023, 16.315], [9.545, 1.34, 19.465], [7.334, 1.502, 17.584], [6.189, 9.259, 22.217], [9.688, 9.262, 22.205], [7.261, 0.168, 15.517], [4.537, 2.652, 19.6], [4.252, 9.051, 18.177], [4.44, 6.592, 23.316], [2.683, 7.89, 23.686], [9.681, 2.642, 23.697], [7.935, 7.847, 21.726], [1.094, 7.767, 19.626], [2.603, 6.521, 19.424], [9.69, 5.452, 23.739], [4.438, 5.121, 21.926], [1.163, 7.928, 12.668], [9.689, 7.892, 23.676], [4.278, 7.597, 19.587], [4.436, 2.593, 21.736], [2.688, 9.258, 22.211], [4.69, 6.758, 14.761], [1.282, 4.626, 15.16], [6.236, 1.397, 19.922], [6.183, 9.046, 20.07], [7.922, 7.739, 19.604], [9.69, 0.198, 23.737], [6.189, 5.446, 23.74], [9.756, 9.053, 20.02], [5.075, 3.566, 17.865], [7.9, 2.609, 19.57], [2.684, 0.195, 23.74], [8.002, 4.094, 18.129], [7.938, 5.124, 21.924], [0.941, 7.846, 21.723], [6.186, 2.638, 23.69], [9.687, 4.009, 22.22], [6.21, 3.92, 20.069], [1.13, 1.236, 17.913], [7.067, 8.449, 15.464], [5.628, 10.176, 16.561], [3.195, 9.196, 15.818], [4.398, 1.503, 14.119], [7.915, 0.472, 11.117], [0.002, 5.861, 14.778], [4.275, 3.486, 14.172], [6.086, 3.891, 10.673], [7.977, 9.253, 18.229], [9.835, 6.588, 19.198], [6.168, 6.553, 19.859], [6.434, 2.964, 16.694], [4.855, 8.168, 16.148], [9.617, 6.041, 16.393], [5.512, 5.072, 14.306], [9.228, 8.927, 12.326], [9.615, 5.123, 18.029], [5.93, 10.422, 18.577], [3.511, 8.447, 11.665], [4.819, 6.684, 17.635], [0.024, 2.053, 15.005], [6.994, 0.822, 12.57]]}, "structure_after_r2SCAN": {"cell_angstrom": [10.5, 10.5, 29.0], "elements": "O Si O O O Si Si Si Si O O Si O O Si O O Si O O O Si O O O O O Si Si Si O O O O O Si O Si O Si O O O Si Si O O O Si Si O O Si O Si O O O O O O Si O O Si O O O O O O Si Hf O O Hf O Hf O Hf O O Hf O Hf O O O O O Hf Hf Hf O O Hf O O O Hf O Hf O Hf O O O O Hf Hf Hf Hf O Hf O O O Hf O O O O O Hf O Hf O O O O Hf O O O O Hf O O O O O Hf O O O O O Zr O Ga O O O O O Ga Zr O Zr O Ga Zr O O O Ga", "tags": "0001011010000111101011011110001101000101110000011001111010000110010101112222112111222211111122212211222211112211122221122121221111122111212222111111111111111111111111", "positions_angstrom": [[9.705, 2.914, 5.334], [5.353, 4.503, 6.745], [2.316, 9.972, 5.859], [5.534, 2.1, 12.168], [0.91, 6.389, 7.675], [8.357, 5.536, 12.2], [3.556, 10.041, 11.227], [0.956, 6.766, 6.076], [2.262, 7.481, 11.575], [6.154, 0.969, 7.941], [7.594, 1.298, 5.772], [10.492, 2.656, 8.485], [0.578, 3.699, 7.389], [7.906, 8.737, 9.972], [4.857, 2.847, 10.895], [1.636, 7.328, 10.075], [2.266, 10.24, 10.254], [9.18, 1.547, 6.111], [4.93, 10.154, 10.286], [6.654, 5.392, 6.366], [0.918, 4.175, 11.798], [9.997, 1.258, 13.615], [1.204, 1.643, 8.863], [0.333, 10.373, 13.689], [9.487, 6.051, 13.191], [5.931, 10.552, 13.699], [8.714, 3.954, 11.971], [7.882, 5.614, 7.371], [3.874, 9.891, 6.396], [2.011, 6.292, 8.861], [10.175, 10.252, 10.144], [6.227, 6.459, 9.808], [5.508, 2.968, 6.228], [2.789, 5.978, 11.96], [10.183, 0.298, 5.761], [0.75, 9.684, 6.324], [4.953, 0.424, 5.693], [7.691, 7.19, 9.668], [9.308, 1.839, 7.709], [2.336, 4.611, 11.189], [10.315, 1.902, 12.171], [3.476, 3.51, 11.391], [0.666, 5.363, 5.252], [6.073, 1.426, 6.375], [3.725, 6.947, 6.558], [9.153, 5.271, 6.527], [5.13, 4.514, 8.366], [2.181, 4.86, 9.581], [10.089, 3.32, 11.437], [10.303, 4.247, 6.068], [4.221, 5.457, 6.101], [9.942, 3.276, 9.84], [1.016, 0.071, 9.302], [6.865, 5.634, 12.81], [6.285, 4.879, 9.408], [3.804, 10.355, 7.96], [8.371, 1.057, 13.719], [2.442, 7.147, 5.622], [4.506, 8.368, 6.321], [0.769, 9.697, 7.958], [0.193, 8.203, 5.859], [8.808, 9.774, 10.825], [6.302, 4.996, 15.766], [7.91, 7.113, 8.022], [4.909, 0.551, 8.91], [6.18, 2.163, 14.979], [7.689, 4.542, 8.592], [4.502, 1.992, 9.581], [3.37, 6.848, 8.154], [3.464, 0.547, 12.49], [8.56, 6.324, 10.757], [10.429, 8.856, 13.266], [0.768, 6.908, 23.008], [0.76, 2.906, 21.439], [0.768, 5.431, 21.624], [4.266, 1.654, 23.02], [0.863, 9.341, 17.701], [8.576, 8.138, 16.169], [2.518, 5.757, 23.44], [0.601, 2.907, 19.236], [3.883, 1.242, 18.302], [7.483, 6.988, 17.544], [6.016, 4.317, 21.914], [6.018, 0.506, 23.446], [0.765, 1.651, 23.019], [7.764, 10.684, 21.625], [10.093, 8.047, 14.656], [2.483, 3.609, 19.66], [2.502, 9.289, 19.859], [0.355, 4.026, 17.553], [6.035, 5.589, 17.942], [2.606, 10.591, 17.084], [7.767, 6.907, 23.01], [4.263, 8.155, 21.432], [0.766, 10.686, 21.618], [1.274, 3.112, 15.887], [2.515, 2.948, 23.394], [7.762, 2.907, 21.434], [2.794, 1.703, 15.653], [9.733, 10.549, 18.002], [6.019, 8.197, 23.387], [7.766, 1.656, 23.018], [4.267, 10.682, 21.631], [2.516, 4.316, 21.918], [9.508, 4.108, 19.782], [9.102, 10.218, 16.075], [9.379, 1.624, 19.217], [7.227, 1.698, 17.341], [6.016, 9.569, 21.915], [9.516, 9.572, 21.904], [7.183, 0.349, 15.334], [4.368, 2.905, 19.297], [4.13, 9.284, 17.894], [4.267, 6.902, 23.015], [2.51, 8.2, 23.385], [9.509, 2.952, 23.396], [7.762, 8.157, 21.425], [0.912, 8.039, 19.341], [2.42, 6.795, 19.166], [9.518, 5.762, 23.438], [4.266, 5.431, 21.624], [1.128, 8.019, 12.59], [9.517, 8.202, 23.375], [4.101, 7.847, 19.304], [4.263, 2.903, 21.435], [2.515, 9.568, 21.91], [4.52, 6.976, 14.49], [1.237, 4.813, 14.974], [6.059, 1.664, 19.645], [6.021, 9.326, 19.787], [7.721, 7.99, 19.328], [9.518, 0.507, 23.436], [6.017, 5.756, 23.438], [9.591, 9.354, 19.739], [4.964, 3.749, 17.556], [7.723, 2.844, 19.286], [2.512, 0.505, 23.439], [7.829, 4.285, 17.811], [7.766, 5.434, 21.622], [0.769, 8.156, 21.421], [6.013, 2.948, 23.389], [9.515, 4.319, 21.919], [6.033, 4.201, 19.771], [0.989, 1.467, 17.707], [6.961, 8.632, 15.284], [5.451, 10.442, 16.276], [3.038, 9.398, 15.573], [4.335, 1.629, 14.014], [7.868, 0.566, 10.981], [-0.046, 6.057, 14.679], [4.179, 3.621, 14.03], [6.011, 3.955, 10.664], [7.817, 9.473, 17.941], [9.653, 6.862, 18.982], [5.977, 6.817, 19.584], [6.397, 3.226, 16.412], [4.71, 8.385, 15.854], [9.529, 6.236, 16.263], [5.332, 5.276, 14.038], [9.168, 9.029, 12.247], [9.458, 5.318, 17.886], [5.757, 10.686, 18.294], [3.517, 8.478, 11.674], [4.625, 6.9, 17.359], [-0.08, 2.223, 14.849], [6.912, 0.901, 12.41]]}, "run_times": ["melt and quench of 2 cells with the learned potential PET-MAD, 64 runs (166 atoms): 2,154 to 4,766 s each on 4 vCPUs (AMD EPYC, Intel Xeon).", "r²SCAN relaxation, 128 runs (166 atoms): 99 to 749 s each on 16 vCPUs (AMD EPYC, Intel Xeon).", "HSE06 single point, 4 runs (166 atoms): 464 to 892 s each on 16 vCPUs (AMD EPYC, Intel Xeon)."]}